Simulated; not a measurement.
{"formula": "Pb2Br3F", "space_group": "C2/m", "property": "refractive index and optical absorption", "method": {"name": "r²SCAN with spin–orbit coupling, by independent particles, with the shift that would give HSE06's gap without the coupling, and without excitons, local fields or phonons", "program": "dft", "known_error": "In our tests it missed 15 measured gaps of compounds of Tl, Pb or Bi by 0.4 eV on average, mostly too low, and eight refractive indices were 4% too high."}, "notes": ["Each transition is smeared by 0.1 eV, which limits how well an onset is placed.", "In our tests on five halides of Tl or Pb, HSE06's gap with the coupling was 0.4 to 1.0 eV narrower than the measured one.", "The remaining notes are on the crystal's structure and ground state.", "Without spin–orbit coupling, the gap in r²SCAN+rVV10 of a halide of Tl or Pb is typically about 10% too narrow.", "With spin–orbit coupling a gap in r²SCAN+rVV10 is usually too narrow, so it needn't be nearer the real one than the gap without."], "structure": {"cell": {"a": 16.5, "b": 4.315, "c": 11.062, "beta": 115.45}, "sites": [["Pb", "4i", 0.1018, 0, 0.4411], ["Pb", "4i", 0.3653, 0, 0.1846], ["Br", "4i", 0.1522, 0, 1.0073], ["Br", "4i", 0.272, 0, 0.377], ["Br", "4i", 0.4447, 0, 0.7709], ["F", "4i", 0.0641, 0, 0.6439]], "relaxed_in": "r²SCAN+rVV10", "starting_structure": "a calculated one from the Alexandria database"}, "values": {"refractive_index_at_long_wavelengths": 2.21, "electronic_permittivity": 4.86, "refractive_index_at_589_nm": 2.33, "refractive_index_at_589_nm_by_polarisation": {"along b": 2.32, "at 5° from c": 2.33, "nearly perpendicular to the bc plane": 2.34}, "birefringence_at_long_wavelengths": 0.016, "birefringence_at_589_nm": 0.019, "abbe_number": 12, "onset_of_direct_absorption_at_1_per_μm_eV": 3.26, "onset_above_band_gap_eV": 0.25, "onset_of_direct_absorption_at_10_per_μm_eV": 3.68, "direct_absorption_at_589_nm_per_μm": 0, "efficiency_of_an_ideal_solar_cell_0.5_μm_thick_by_direct_absorption_percent": 2.6}, "ground_state": {"method": "r²SCAN+rVV10", "program": "dft", "energy_above_hull_meV_per_atom": 83, "magnetic_order": "none"}, "notes_on_the_results": {"notes": ["Every transition is moved up by 0.50 eV, which without the coupling would make the least direct gap 3.34 eV, as in HSE06. The coupling narrows r²SCAN's least direct gap by 0.33 eV, to 2.52 eV, which the shift makes 3.01 eV. It narrows r²SCAN's band gap by 0.33 eV, and the same change turns the 3.34 eV in HSE06 into 3.01 eV.", "The polarisations' onsets lie close together: their spread, from where one reaches 1 per μm to where all do, is 0.07 eV.", "Up to 10 eV, the mean ε₂, smoothed by 0.1 eV, has peaks of 7.0 at 4.6 eV and 6.7 at 6.6 eV.", "Sunlight (AM1.5G) offers 1.8 mA/cm² above the band gap of 3.01 eV, of which a film 500 nm thick on a mirror, with no reflection at its front, absorbs 1.1. With only the radiative loss of a perfect absorber with that gap, a film's efficiency would be 2.6%.", "Without the coupling, by the same functional and shift, absorption would reach 1 per μm at 3.73 eV, which is 0.39 eV above its band gap of 3.34 eV; the spread between polarisations would be 0.29 eV; the index at 589 nm would be 2.24; the Abbe number would be 17.0; a film's efficiency would be 0.6%."]}, "run_times": {"this_property": ["r²SCAN single point, 2 runs (12 atoms): 11 s (36 k-points) and 18 s (108 k-points) on 4 vCPUs (Intel Xeon).", "r²SCAN single point with band energies (12 atoms, 36 k-points, bands at 81 k-points): 13 s on 16 vCPUs (Intel Xeon).", "r²SCAN single point with band energies, 2 runs (12 atoms, 36 k-points, bands at 27 k-points): 26 to 27 s each on 4 vCPUs (Intel Xeon).", "HSE06 single point with band energies (12 atoms, 36 k-points, bands at 3 k-points): 27 s on 16 vCPUs (Intel Xeon).", "r²SCAN+SOC single point with band energies (12 atoms, 36 k-points, with a search for the band edges over many further k-points): 14 s on 16 vCPUs (Intel Xeon).", "r²SCAN+SOC single point with independent-particle optics (12 atoms, 36 k-points, 972-point k-mesh for the optics, 238 bands): 14 min on 16 vCPUs (Intel Xeon).", "r²SCAN single point with independent-particle optics (12 atoms, 36 k-points, 972-point k-mesh for the optics, 119 bands): 62 s on 16 vCPUs (Intel Xeon).", "r²SCAN single point with independent-particle optics (12 atoms, 54 k-points, 119 bands, k·p interpolation between the k-points): 1.7 min on 4 vCPUs (Intel Xeon).", "Together these used 4.4 vCPU-hours."]}}